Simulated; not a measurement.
{"material": "amorphous SiO₂/largely crystalline HfO₂ with an oxide layer of 50% Mg and 50% Y", "family": "dipole layers between amorphous silica and largely crystalline hafnia", "design": {"dopant": "Mg", "codopant": "Y", "share": 50}, "added_cations_1e14_per_cm2": {"Mg": 3.63, "Y": 3.63}, "method": "Learned potentials made this structure. NEP89 quenched the two films, and PET-MAD relaxed them, and then, with every mass set to 25 u, melted the middle of the stack at 5000 K, held it at 3200 K for 4.5 ps, cooled it to 1400 K in 9 ps and then to 100 K, and relaxed it. r²SCAN at 500 eV (PAW, Γ point, dipole correction) then relaxed it for up to 12 steps, towards 0.12 eV/Å. Atoms tagged 0 stayed where the potentials put them, and those tagged 2 moved as one body. The undoped stacks' and crystalline oxides' values were calculated beforehand in the DFT code, with the same PAW files. A threshold shift is the vacuum step of a blank, which is the same stack with a layer of HfO₂, less this stack's.", "check_against_measurements": "This method missed its check: for six elements, differences between mean shifts were 0.32 V off, where 0.25 was allowed and predicting no change gives 0.44. That supports a large change's direction, and not its size. The other quantities are unchecked. Measured with Y alone, in other stacks: −0.14 V for 0.1 nm of its oxide, and −0.22 V for 0.7 nm (Zheng et al., IEEE Transactions on Electron Devices, 2022).", "limits": "There is no silicon channel, gate metal or fixed charge, and the layer was put at the interface by hand. The potentials have no explicit long-range electrostatics. PET-MAD's energies favour large dipoles more than r²SCAN's do, so it probably exaggerates differences between layers. The slab's free faces can set its gap. The melt's height is fixed by an assumed volume for each oxide, which the added thickness mostly repeats.", "note": "This is one small glass. Its step scatters from glass to glass by 0.6 to 1.2 V, depending on the layer, so only the mean of many is a prediction. A state's shares are as the DFT code divides it among the atoms, and another division would give other shares.", "zero_of_the_shifts": "The blank only adds HfO₂ to HfO₂, which should shift nothing, yet its vacuum step lies 0.26 ± 0.05 V from that of the stack with no layer, for an unknown cause. So the zero of these shifts is unsure by about that much, and those from the blank were mostly more negative than the measured ones.", "threshold_shift_of_all_cells_V": {"mean": -0.422, "standard_error": 0.072, "cells": 128, "mean_from_the_stack_with_no_layer": -0.158}, "r2SCAN": {"vacuum_step_hafnia_less_silica_eV": -1.5, "slab_gap_eV": 4.457, "highest_filled_state_shares": {"Si": 0.0, "O": 0.95, "Hf": 0.04, "Y": 0.0, "Mg": 0.01}, "lowest_empty_state_shares": {"Si": 0.0, "O": 0.4, "Hf": 0.6, "Y": 0.0, "Mg": 0.0}, "threshold_shift_V": -0.805, "largest_force_left_eV_per_angstrom": 0.525, "dopants": {"Mg": {"effective_coordination_number": 4.03, "oxygen_bond_angstrom": 2.004, "share_of_its_oxygens_on_Si": 0.4, "share_of_its_oxygens_on_Hf": 0.53}, "Y": {"effective_coordination_number": 5.35, "oxygen_bond_angstrom": 2.259, "share_of_its_oxygens_on_Si": 0.65, "share_of_its_oxygens_on_Hf": 0.41}}, "Si_O_Si_bridges": 41, "oxygens_on_one_Si": 14, "O_O_bonds": 0}, "structure_from_the_learned_potentials": {"cell_angstrom": [10.5, 10.5, 29.0], "elements": "Si O Si Si Si O O Si O O Si O O O O O Si O Si O O O O Si O Si Si O O O O Si O O O Si Si Si O O O Si Si Si Si O Si O O O O O O Si O O Si O O O O O O O O O Si O O Si O O Hf Hf O O O O Hf O Hf O O O O O O O Hf O O O O Hf Hf O O O Hf Hf O O Hf Hf O O O Hf O O O O O O O Hf Hf O Hf O O O O O O O O Hf O Hf O Hf Hf O O Hf O Hf O Hf O Hf Hf O Y O Y O O O Mg O O Mg Mg O Y O Y Mg O O", "tags": "000101000001100001110101011000110100001110110110101011000011010011101011212221211122111211212222122122212211221122212211112211121211211221221111111111111111111111", "positions_angstrom": [[4.517, 4.554, 6.371], [3.075, 4.313, 7.064], [4.161, 9.939, 6.388], [6.954, 8.689, 12.491], [8.043, 7.101, 6.454], [4.392, 0.949, 10.358], [4.951, 3.144, 5.714], [3.866, 0.668, 8.869], [1.1, 3.578, 8.731], [8.564, 9.489, 8.82], [5.426, 1.963, 6.731], [6.88, 0.557, 10.222], [10.156, 2.923, 12.896], [9.339, 2.092, 8.459], [1.422, 2.11, 6.624], [8.844, 5.83, 5.857], [1.598, 0.598, 7.204], [6.183, 9.938, 13.156], [5.826, 1.686, 10.771], [8.012, 9.024, 11.315], [9.036, 8.365, 6.516], [5.993, 5.294, 12.415], [6.899, 2.22, 7.297], [1.87, 8.101, 15.111], [2.257, 0.732, 8.683], [5.213, 6.317, 11.427], [8.27, 10.254, 10.302], [7.51, 6.721, 7.951], [4.508, 1.939, 8.085], [8.569, 0.456, 6.562], [7.29, 6.902, 16.364], [2.059, 0.366, 13.694], [5.689, 4.797, 7.478], [3.592, 6.239, 11.757], [2.621, 10.382, 6.169], [6.006, 6.187, 8.25], [9.541, 4.578, 6.573], [8.461, 1.982, 7.078], [3.17, 8.448, 15.995], [5.615, 6.123, 9.847], [9.33, 0.764, 11.134], [9.264, 9.726, 7.352], [2.551, 5.704, 12.9], [5.848, 6.218, 16.606], [1.624, 3.633, 7.178], [1.068, 0.773, 12.468], [10.028, 1.276, 12.548], [5.227, 0.574, 5.916], [5.765, 7.769, 11.906], [0.638, 4.596, 6.313], [3.157, 4.41, 13.665], [5.017, 7.252, 7.529], [2.009, 10.186, 17.804], [5.086, 0.573, 13.433], [9.304, 4.631, 8.206], [4.519, 5.859, 5.38], [5.155, 7.275, 5.903], [0.322, 10.137, 7.397], [7.873, 8.047, 13.666], [6.427, 3.106, 10.455], [6.736, 7.377, 5.519], [0.442, 7.928, 15.918], [4.384, 8.617, 5.482], [4.37, 9.854, 8.028], [1.423, 9.449, 14.222], [9.79, 3.773, 10.626], [10.209, 4.376, 12.091], [8.979, 3.137, 6.056], [3.56, 0.103, 13.162], [10.008, 3.449, 9.091], [2.122, 6.83, 14.039], [1.127, 5.145, 12.241], [3.671, 2.765, 22.1], [1.893, 6.216, 19.489], [8.914, 1.354, 21.615], [3.673, 1.393, 23.574], [1.924, 3.883, 21.798], [5.289, 10.061, 17.797], [0.172, 2.769, 22.095], [5.371, 2.282, 18.103], [5.421, 0.905, 19.529], [8.874, 4.884, 17.92], [5.42, 1.355, 21.614], [3.669, 6.653, 23.545], [3.835, 3.501, 16.193], [0.17, 7.685, 19.936], [7.339, 10.382, 19.193], [1.926, 9.14, 21.786], [5.448, 6.281, 19.56], [3.6, 2.411, 19.948], [7.172, 4.214, 23.618], [0.138, 5.19, 19.661], [3.668, 4.211, 23.62], [0.175, 8.023, 22.066], [5.42, 5.361, 23.184], [8.92, 3.88, 21.803], [7.152, 2.37, 19.987], [3.677, 9.449, 23.604], [8.924, 0.099, 23.192], [0.299, 8.845, 18.041], [5.419, 3.881, 21.808], [0.174, 4.214, 23.613], [7.174, 8.02, 22.07], [3.621, 3.566, 18.177], [0.171, 6.653, 23.538], [5.417, 6.608, 21.592], [3.656, 10.36, 19.703], [8.889, 6.366, 19.438], [5.429, 9.138, 21.789], [1.924, 6.613, 21.588], [1.85, 4.768, 17.741], [7.157, 5.16, 19.752], [7.169, 1.395, 23.576], [0.176, 9.451, 23.604], [0.173, 1.394, 23.565], [8.967, 1.015, 19.603], [3.676, 8.021, 22.068], [7.169, 6.654, 23.547], [7.267, 3.545, 18.224], [3.8, 7.71, 19.872], [5.443, 5.692, 15.155], [8.964, 2.317, 18.161], [8.916, 6.61, 21.589], [7.178, 9.45, 23.609], [7.016, 7.715, 19.804], [3.714, 5.133, 19.526], [0.132, 10.372, 19.538], [1.923, 5.361, 23.177], [1.958, 1.495, 14.861], [7.169, 2.767, 22.101], [0.246, 2.459, 19.968], [7.042, 8.783, 17.804], [8.921, 5.361, 23.179], [7.432, 3.71, 13.906], [5.237, 7.409, 17.645], [5.426, 0.099, 23.193], [1.927, 1.357, 21.613], [0.068, 3.683, 18.207], [8.924, 9.138, 21.787], [1.927, 0.099, 23.19], [5.519, 1.796, 12.42], [1.951, 0.994, 19.53], [3.573, 8.891, 18.049], [1.928, 7.59, 18.104], [1.915, 3.739, 15.376], [8.959, 5.286, 12.488], [9.223, 9.399, 15.087], [7.148, 2.792, 16.334], [8.94, 7.985, 18.079], [9.246, 0.81, 13.904], [8.707, 2.653, 15.067], [1.896, 2.272, 17.916], [7.43, 9.899, 16.238], [6.18, 1.009, 16.49], [7.363, 4.004, 11.867], [5.198, 1.273, 14.861], [7.508, 5.927, 14.13], [5.659, 4.993, 17.707], [5.261, 3.527, 14.446], [1.054, 1.036, 16.539], [10.451, 3.141, 16.126], [10.074, 10.338, 16.821]]}, "structure_after_r2SCAN": {"cell_angstrom": [10.5, 10.5, 29.0], "elements": "Si O Si Si Si O O Si O O Si O O O O O Si O Si O O O O Si O Si Si O O O O Si O O O Si Si Si O O O Si Si Si Si O Si O O O O O O Si O O Si O O O O O O O O O Si O O Si O O Hf Hf O O O O Hf O Hf O O O O O O O Hf O O O O Hf Hf O O O Hf Hf O O Hf Hf O O O Hf O O O O O O O Hf Hf O Hf O O O O O O O O Hf O Hf O Hf Hf O O Hf O Hf O Hf O Hf Hf O Y O Y O O O Mg O O Mg Mg O Y O Y Mg O O", "tags": "000101000001100001110101011000110100001110110110101011000011010011101011212221211122111211212222122122212211221122212211112211121211211221221111111111111111111111", "positions_angstrom": [[4.517, 4.554, 6.371], [3.075, 4.313, 7.064], [4.161, 9.939, 6.388], [7.27, 8.012, 12.461], [8.043, 7.101, 6.454], [4.346, 0.72, 10.38], [4.951, 3.144, 5.714], [3.866, 0.668, 8.869], [1.1, 3.578, 8.731], [8.564, 9.489, 8.82], [5.426, 1.963, 6.731], [6.829, -0.046, 10.492], [10.822, 2.071, 12.562], [9.339, 2.092, 8.459], [1.422, 2.11, 6.624], [8.844, 5.83, 5.857], [1.598, 0.598, 7.204], [6.661, 9.317, 13.207], [5.816, 1.141, 10.936], [8.233, 8.438, 11.218], [9.036, 8.365, 6.516], [6.944, 4.947, 12.011], [6.899, 2.22, 7.297], [2.168, 6.973, 14.862], [2.257, 0.732, 8.683], [5.695, 5.775, 11.404], [8.298, 9.82, 10.376], [7.51, 6.721, 7.951], [4.508, 1.939, 8.085], [8.569, 0.456, 6.562], [7.589, 5.776, 16.16], [2.328, -0.781, 13.374], [5.689, 4.797, 7.478], [4.205, 5.268, 11.822], [2.621, 10.382, 6.169], [6.006, 6.187, 8.25], [9.541, 4.578, 6.573], [8.461, 1.982, 7.078], [3.468, 7.31, 15.738], [5.753, 5.957, 9.801], [9.437, 0.287, 11.083], [9.264, 9.726, 7.352], [3.031, 4.65, 12.736], [6.167, 5.011, 16.33], [1.624, 3.633, 7.178], [1.313, -0.338, 12.172], [10.414, 0.476, 12.384], [5.227, 0.574, 5.916], [5.901, 7.272, 12.023], [0.638, 4.596, 6.313], [3.495, 3.305, 13.484], [5.017, 7.252, 7.529], [2.318, 8.83, 17.572], [5.255, -0.4, 13.397], [9.304, 4.631, 8.206], [4.519, 5.859, 5.38], [5.155, 7.275, 5.903], [0.322, 10.137, 7.397], [8.232, 7.235, 13.502], [6.423, 2.533, 10.592], [6.736, 7.377, 5.519], [0.736, 6.844, 15.667], [4.384, 8.617, 5.482], [4.37, 9.854, 8.028], [1.701, 8.318, 13.949], [9.764, 3.554, 10.697], [10.759, 3.655, 12.08], [8.979, 3.137, 6.056], [3.856, -1.049, 12.882], [10.008, 3.449, 9.091], [2.441, 5.711, 13.849], [1.734, 4.23, 11.791], [3.958, 1.266, 21.82], [2.176, 4.824, 19.191], [9.201, -0.144, 21.335], [3.96, -0.106, 23.294], [2.211, 2.384, 21.518], [5.602, 8.731, 17.544], [0.459, 1.27, 21.815], [5.679, 0.967, 17.838], [5.718, -0.468, 19.248], [9.127, 3.579, 17.644], [5.707, -0.144, 21.334], [3.956, 5.154, 23.265], [4.09, 2.354, 16.0], [0.488, 6.246, 19.647], [7.65, 8.998, 18.972], [2.213, 7.641, 21.506], [5.739, 4.887, 19.266], [3.895, 0.959, 19.676], [7.459, 2.715, 23.338], [0.399, 3.785, 19.403], [3.955, 2.712, 23.34], [0.462, 6.524, 21.786], [5.707, 3.862, 22.904], [9.207, 2.381, 21.523], [7.444, 0.954, 19.71], [3.964, 7.95, 23.324], [9.212, -1.4, 22.912], [0.598, 7.496, 17.797], [5.706, 2.382, 21.528], [0.461, 2.715, 23.333], [7.461, 6.521, 21.79], [3.848, 2.174, 17.936], [0.458, 5.154, 23.258], [5.704, 5.109, 21.312], [3.957, 8.941, 19.445], [9.175, 4.99, 19.162], [5.716, 7.639, 21.509], [2.211, 5.114, 21.308], [2.122, 3.427, 17.551], [7.422, 3.721, 19.508], [7.456, -0.104, 23.296], [0.463, 7.952, 23.324], [0.461, -0.105, 23.285], [9.291, -0.359, 19.277], [3.963, 6.522, 21.788], [7.456, 5.155, 23.267], [7.535, 2.217, 17.988], [4.07, 6.267, 19.609], [5.796, 4.588, 14.847], [9.201, 0.999, 17.849], [9.203, 5.111, 21.309], [7.465, 7.951, 23.329], [7.308, 6.287, 19.51], [4.038, 3.714, 19.242], [0.439, 8.946, 19.343], [2.21, 3.862, 22.897], [2.225, 0.314, 14.567], [7.456, 1.268, 21.821], [0.514, 1.023, 19.67], [7.366, 7.475, 17.531], [9.208, 3.862, 22.899], [7.818, 2.822, 13.599], [5.483, 6.109, 17.386], [5.714, -1.4, 22.913], [2.214, -0.142, 21.333], [0.326, 2.346, 17.918], [9.211, 7.639, 21.507], [2.214, -1.4, 22.91], [5.516, 1.017, 12.568], [2.23, -0.416, 19.27], [3.881, 7.536, 17.817], [2.233, 6.231, 17.812], [2.204, 2.538, 15.074], [9.939, 4.531, 13.12], [9.614, 8.486, 14.854], [7.381, 1.576, 15.979], [9.254, 6.678, 17.862], [9.677, 0.013, 13.763], [9.017, 1.712, 14.842], [2.166, 0.913, 17.65], [7.8, 8.699, 16.056], [6.48, -0.286, 16.244], [7.808, 3.241, 11.639], [5.195, 0.117, 14.89], [7.999, 5.058, 13.977], [6.077, 3.741, 17.366], [5.725, 2.371, 14.477], [1.548, -0.366, 16.28], [10.726, 2.095, 15.854], [10.406, 9.17, 16.715]]}, "run_times": ["melt and quench of 2 cells with the learned potential PET-MAD, 64 runs (162 atoms): 3,751 to 5,517 s each on 4 vCPUs (AMD EPYC).", "r²SCAN relaxation, 128 runs (162 atoms): 134 to 1,151 s each on 16 vCPUs (AMD EPYC, Intel Xeon).", "HSE06 single point, 4 runs (162 atoms): 426 to 586 s each on 16 vCPUs (AMD EPYC)."]}